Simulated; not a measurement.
{"film": "organosilicate glass (SiCOH) with CH₂ as a quarter of its bridges", "gas": "NH₃", "method": "Plane-wave PAW DFT in VASP 6.6.1, at Γ, in fixed periodic cells with one neutral molecule or atom of the gas. The learned potential PET-MAD-S 1.6, with D3, proposed the sites and paths, and chose the optimiser's steps. Any structure here was then relaxed on r²SCAN+rVV10's own forces, with a cutoff of 400 eV and VASP's standard PAW datasets for most non-metals. Those settings also gave the vibrations, and leave multiple bonds such as N₂'s about 1% too long. Energies are single points at those structures, with more accurate datasets and a cutoff of 600 eV, in r²SCAN+rVV10, rev-vdW-DF2, PBE0-D3(BJ) and r²SCAN. The last lacks long-range dispersion, and any of them may prefer another site or path than the first's. Spin is assumed to be absent. Energies have no zero-point or thermal term, unless they say so.", "cells": "The film is modelled by 5 periodic cells, with no surface, which were chosen from 12 for a low energy and a wide gap. Each was built from chosen groups, with no dangling bond, by Wooten, Winer and Weaire's bond switching on our own rough springs, at a chosen 1.75 g/cm³, so its chemistry is assumed, and a deposited film has more defects. The learned potential PET-MAD-S 1.6 then relaxed each, with or without a brief anneal, and kept whichever of 50 or more local disturbances lowered it, and r²SCAN+rVV10 relaxed it to zero stress. This case tried 5 of them, with their atoms relaxed again in VASP.", "check_against_measurements": "This case has no verdict of its own. r²SCAN+rVV10's medians, with zero-point energy, were compared with measurements by marks that were set beforehand. For He, Ne, H₂, O₂, Ar and N₂ in plain, melt-quenched amorphous SiO₂ they're 0.07 eV from silica glass's heats of solution on average, and five bind too strongly. That passes the mark of 0.1 eV, but is 64% of their mean size, so it shows little more than that they're small. SiO₂ of ordinary density that was built by bond switching does the same.", "known_errors": "These are in r²SCAN+rVV10, with percentages of the values' mean size. A case's cells scatter by 0.12 eV (33%) on average, as a standard deviation, so a median of five is itself rough. In cells of 22 films, nearly all of light elements, eight k-points, relaxing at the final settings, or single points in a second code (our DFT code) each moved the value by at most 0.006 eV (under 2%) on average, as did eight copies of the cell with one molecule, in the learned potential. A harder search from another seed found a site more than 0.05 eV lower in 1 of 30 cells, by 0.38 eV (57% of that one).", "film_alone": {"atoms_in_a_cell": {"Si": 32, "C": 16, "O": 48, "H": 32}, "density_g_per_cm3": 1.84, "median_gap_at_Γ_eV": {"r²SCAN+rVV10": 5.43, "rev-vdW-DF2": 4.61, "PBE0-D3(BJ)": 7.08, "r²SCAN": 5.59}}, "definitions": "A cell's energy of solution is that of moving one molecule or atom from the vacuum to the lowest site found in that cell, and is negative where it binds. The gas has to stay whole, with no new covalent bond, though it may bind to a metal's ion, and H₂O, NH₃, HF and H₂ to any cation. The potential relaxed it from dozens of starts in each cell, and r²SCAN+rVV10 from the lowest few of those. A real film also has rare sites that cells so small lack, which could hold the first of a gas more tightly. The gas's vibrations are harmonic, with the film held. One whose force constant is negative or under 0.05 eV/Å² is listed as soft, and is raised to that wherever it's used. The film's strain energy is that of its atoms as they stand, with the gas taken away, minus the relaxed film's. Two of the film's atoms count as bonded up to 0.33 Å beyond their covalent radii's sum, but not a metal to a metal, Si or Ge, nor two cations that only share an edge. A bond is listed as broken or made only if their distance also changes by more than 0.5 Å.", "cells_with_a_value": 5, "free_gas_in_r²SCAN+rVV10": {"bonds_Å": [1.017, 1.017, 1.018], "wavenumbers_per_cm": [1030, 1650, 1650, 3460, 3580, 3580]}, "median_energy_of_solution_eV": {"r²SCAN+rVV10": -0.49, "rev-vdW-DF2": -0.46, "PBE0-D3(BJ)": -0.5, "r²SCAN": -0.29}, "methods_with_dispersion_agree": {"on_the_sign": true, "spread_eV": 0.04, "as_a_percent_of_r²SCAN+rVV10's": 8}, "r²SCAN+rVV10's_median_with_the_gas's_zero-point_energy_eV": -0.43, "by_cell": {"cell 1": {"energy_above_the_free_gas_eV": {"r²SCAN+rVV10": -0.51, "rev-vdW-DF2": -0.5, "PBE0-D3(BJ)": -0.5, "r²SCAN": -0.31}, "r²SCAN+rVV10": {"zero-point_energy_above_the_free_gas's_eV": 0.05, "gas's_wavenumbers_per_cm": ["soft", "soft", 110, 130, 270, 300, 1040, 1630, 1640, 3430, 3550, 3560], "gas's_bonds_Å": [1.02, 1.02, 1.02], "nearest_contacts_Å": "H···O 2.44, N···H 2.51, H···H 2.52, H···O 2.69, H···O 2.71, N···H 2.84", "gas's_Bader_charge": 0.01, "from_its_centre_to_the_untouched_film's_nearest_atom_Å": 2.53, "film's_largest_move_Å": "H 0.07", "film's_strain_energy_eV": 0.01, "film's_bonds_changed": "none", "gas's_atoms_from_its_centre_Å": "N -0.04 0.00 0.05; H 0.34 -0.93 -0.16; H -0.53 0.32 -0.78; H 0.75 0.63 0.18", "film's_atoms_within_4_Å_of_that_centre": "H -2.08 0.98 1.14; H -0.20 -0.90 2.74; H 0.08 1.98 2.21; H -2.67 -1.61 0.92; O -1.13 -2.97 -1.10; H 3.09 -0.84 1.13; H 2.67 0.55 -2.05; O 2.64 1.96 0.97; O 0.24 -3.32 1.11; H -0.51 -0.86 -3.38; C -2.85 1.76 1.23; Si -1.24 -3.51 0.43; O 1.70 3.11 -1.21; O -2.55 2.38 -1.51; C -0.41 -1.80 3.33; C -2.55 -2.60 1.37; Si 3.00 2.44 -0.54; C -0.43 2.75 2.80; C 3.54 0.99 -1.56"}}, "cell 2": {"energy_above_the_free_gas_eV": {"r²SCAN+rVV10": -0.48, "rev-vdW-DF2": -0.46, "PBE0-D3(BJ)": -0.5, "r²SCAN": -0.29}, "r²SCAN+rVV10": {"zero-point_energy_above_the_free_gas's_eV": 0.05, "gas's_wavenumbers_per_cm": [60, "soft", 110, 130, 230, 300, 1090, 1650, 1650, 3430, 3540, 3550], "gas's_bonds_Å": [1.02, 1.021, 1.021], "nearest_contacts_Å": "H···O 2.31, N···H 2.41, H···O 2.52, H···O 2.61, H···H 2.74, H···H 2.94", "gas's_Bader_charge": 0.02, "from_its_centre_to_the_untouched_film's_nearest_atom_Å": 2.43, "film's_largest_move_Å": "H 0.16", "film's_strain_energy_eV": 0.02, "film's_bonds_changed": "none", "gas's_atoms_from_its_centre_Å": "N 0.02 -0.05 0.05; H -0.72 -0.41 -0.55; H -0.35 0.83 0.43; H 0.79 0.22 -0.56", "film's_atoms_within_4_Å_of_that_centre": "H 0.42 -2.40 0.43; H 1.15 0.19 2.64; O 2.39 1.09 -1.98; O -1.51 2.93 -0.35; O -2.41 -2.38 -0.75; C 0.07 -3.44 0.48; H 1.11 1.94 2.73; O 0.56 2.90 -2.07; O -3.66 -0.32 0.09; O 2.35 -1.49 -2.43; C 1.40 1.04 3.30; Si -0.98 3.22 -1.87; H -0.16 -3.63 1.54; Si -1.46 -3.67 -0.53"}}, "cell 3": {"energy_above_the_free_gas_eV": {"r²SCAN+rVV10": -0.44, "rev-vdW-DF2": -0.41, "PBE0-D3(BJ)": -0.44, "r²SCAN": -0.24}, "r²SCAN+rVV10": {"zero-point_energy_above_the_free_gas's_eV": 0.06, "gas's_wavenumbers_per_cm": [70, 80, 140, 170, 190, 290, 1120, 1640, 1660, 3430, 3540, 3550], "gas's_bonds_Å": [1.02, 1.021, 1.021], "nearest_contacts_Å": "H···H 2.28, N···H 2.31, H···O 2.44, H···O 2.53, H···O 2.70, H···O 2.80", "gas's_Bader_charge": 0.01, "from_its_centre_to_the_untouched_film's_nearest_atom_Å": 2.08, "film's_largest_move_Å": "H 0.50", "film's_strain_energy_eV": 0.04, "film's_bonds_changed": "none", "gas's_atoms_from_its_centre_Å": "N -0.04 -0.04 -0.03; H 0.41 0.62 -0.65; H -0.49 0.53 0.68; H 0.70 -0.54 0.46", "film's_atoms_within_4_Å_of_that_centre": "H -1.27 -1.98 -0.35; H 2.49 -0.84 -0.93; H -2.65 0.31 -1.12; O 0.74 2.43 1.80; O 1.28 2.91 -0.71; C -2.12 -2.60 -0.02; Si 1.94 2.75 0.76; O -2.81 -0.61 1.93; O 3.04 1.57 0.79; Si -3.34 -1.32 0.54; O 2.06 -2.78 1.13; O 2.35 -0.60 2.72; C -3.63 -0.09 -0.81; C 3.57 -0.67 -1.01"}}, "cell 4": {"energy_above_the_free_gas_eV": {"r²SCAN+rVV10": -0.49, "rev-vdW-DF2": -0.44, "PBE0-D3(BJ)": -0.46, "r²SCAN": -0.27}, "r²SCAN+rVV10": {"zero-point_energy_above_the_free_gas's_eV": 0.06, "gas's_wavenumbers_per_cm": [70, 100, 160, 180, 250, 300, 1120, 1640, 1650, 3420, 3530, 3550], "gas's_bonds_Å": [1.02, 1.022, 1.022], "nearest_contacts_Å": "H···H 2.28, H···O 2.37, H···O 2.50, H···H 2.62, H···O 2.67, H···O 2.79", "gas's_Bader_charge": 0.02, "from_its_centre_to_the_untouched_film's_nearest_atom_Å": 2.22, "film's_largest_move_Å": "H 0.23", "film's_strain_energy_eV": 0.03, "film's_bonds_changed": "none", "gas's_atoms_from_its_centre_Å": "N 0.06 0.02 -0.03; H 0.13 -0.42 0.89; H -0.61 0.78 0.07; H -0.41 -0.67 -0.61", "film's_atoms_within_4_Å_of_that_centre": "H 1.22 1.89 0.86; H 1.39 -0.50 -2.51; O -1.39 -2.77 -0.12; C 1.21 2.50 1.78; O 1.23 -3.07 -0.01; O -2.66 -0.27 -1.99; H 2.18 1.05 -2.45; O -1.47 3.04 0.72; O -1.79 -0.47 3.04; O 0.67 0.39 3.50; C 2.33 0.00 -2.74; Si -0.53 3.12 2.05; Si 1.92 1.32 3.02; O 3.04 0.44 2.29; Si -0.17 -3.81 -0.37; H 3.65 1.19 -0.26; O -3.60 -1.40 0.21; Si -0.91 0.70 3.73; O 3.23 -1.98 1.27; O -1.29 2.14 3.12"}}, "cell 5": {"energy_above_the_free_gas_eV": {"r²SCAN+rVV10": -0.52, "rev-vdW-DF2": -0.48, "PBE0-D3(BJ)": -0.5, "r²SCAN": -0.3}, "r²SCAN+rVV10": {"zero-point_energy_above_the_free_gas's_eV": 0.06, "gas's_wavenumbers_per_cm": [70, 100, 150, 170, 280, 340, 1070, 1640, 1650, 3430, 3540, 3560], "gas's_bonds_Å": [1.019, 1.019, 1.021], "nearest_contacts_Å": "H···O 2.16, N···H 2.32, H···O 2.52, H···O 2.61, H···O 2.79, H···H 2.90", "gas's_Bader_charge": 0.02, "from_its_centre_to_the_untouched_film's_nearest_atom_Å": 2.35, "film's_largest_move_Å": "H 0.08", "film's_strain_energy_eV": 0.02, "film's_bonds_changed": "none", "gas's_atoms_from_its_centre_Å": "N -0.01 -0.05 -0.04; H 0.02 0.81 -0.58; H -0.75 0.06 0.65; H 0.86 -0.10 0.49", "film's_atoms_within_4_Å_of_that_centre": "H 0.04 -2.28 -0.70; O -1.54 0.41 2.63; O 2.24 1.31 -1.87; C 0.52 -3.15 -1.17; O 2.12 -0.75 2.58; H -0.52 3.28 1.01; H 1.47 1.78 2.60; H -0.41 -2.64 2.27; O 0.17 1.04 -3.36; O 2.66 2.29 0.52; O 1.71 -1.06 -2.94; Si 1.70 0.54 -3.18; Si -0.89 1.87 3.04; O 3.72 -0.01 -0.16; Si 3.34 1.47 -0.71; O 2.25 -2.83 1.00; C -1.27 3.20 1.81; H -2.21 2.91 1.33; H -2.09 -3.29 0.06; C 0.87 1.56 3.49"}}}, "run_times": ["r²SCAN+rVV10 relaxation and vibrations of the free gas, in VASP (4 atoms): 650 s on 16 vCPUs (Intel Xeon).", "single points in r²SCAN+rVV10, then rev-vdW-DF2, then r²SCAN, then PBE0-D3(BJ), in VASP, 16 runs (4 to 132 atoms): 165 to 1,958 s each on 16 vCPUs (AMD EPYC, Intel Xeon).", "r²SCAN+rVV10 relaxation of the film alone, in VASP, 9 runs (128 atoms): 177 to 841 s each on 16 vCPUs (AMD EPYC, Intel Xeon).", "the search for sites and paths with the learned potential PET-MAD-S 1.6, 5 runs (132 atoms): 4,721 to 10,541 s each on 16 vCPUs (AMD EPYC).", "r²SCAN+rVV10 relaxation of the gas at a site, in VASP, 20 runs (132 atoms): 180 to 414 s each on 16 vCPUs (AMD EPYC, Intel Xeon).", "r²SCAN+rVV10 search for the saddle at a top, in VASP, 18 runs (132 atoms): 368 to 2,958 s each on 16 vCPUs (AMD EPYC, Intel Xeon).", "r²SCAN+rVV10 relaxations from both sides of the highest top, in VASP, 6 runs (132 atoms): 870 to 1,752 s each on 16 vCPUs (AMD EPYC, Intel Xeon).", "single points in r²SCAN+rVV10, in VASP, 10 runs (128 atoms): 245 to 482 s each on 16 vCPUs (AMD EPYC, Intel Xeon).", "r²SCAN+rVV10 vibrations of the gas in the held film, in VASP, 10 runs (132 atoms): 1,073 to 1,710 s each on 16 vCPUs (AMD EPYC, Intel Xeon)."]}